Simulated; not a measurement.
{"formula": "SnB4O7", "space_group": "Pmn2_1", "property": "point defect", "of": {"defect": "C on O's site", "site": ["O", "4b", 0.2189, 0.8713, 0.2684]}, "method": {"name": "HSE06 supercell at one k-point, with the atoms held where r²SCAN left them after a search in PBEsol, and corrected for its size", "program": "VASP 6.6.1, with our DFT code for the band gap and the permittivities, and pydefect 0.10.1 for the correction"}, "notes": ["Only the nearest neighbours are listed, so longer bonds may be left out.", "The remaining notes are on the crystal's structure and ground state.", "The measured crystal that matches it was made under high pressure, and may be only metastable at normal pressure.", "The gap in r²SCAN is typically 20 to 30% too narrow, by our tests."], "caution": "Some of these results are doubtful; see the notes after them.", "structure": {"cell": {"a": 10.872, "b": 4.451, "c": 4.237}, "sites": [["Sn", "2a", 0, 0.1705, 0], ["B", "4b", 0.1227, 0.6721, 0.445], ["B", "4b", 0.2489, 0.8238, 0.9143], ["O", "2a", 0, 0.768, 0.3361], ["O", "4b", 0.1382, 0.7273, 0.7744], ["O", "4b", 0.143, 0.3591, 0.3645], ["O", "4b", 0.2189, 0.8713, 0.2684]], "relaxed_in": "r²SCAN", "starting_structure": "a measured one from the Crystallography Open Database"}, "values": {"host_band_gap_eV": 4.79, "stable_charges": [0, -1, -2], "further_charges_may_be_stable": true, "transition_levels": [{"charges": "0/-1", "above_valence_band_eV": 1.0, "below_conduction_band_eV": 3.79}, {"charges": "-1/-2", "above_valence_band_eV": 2.21, "below_conduction_band_eV": 2.58}]}, "ground_state": {"method": "r²SCAN", "program": "our DFT code", "energy_above_hull_meV_per_atom": 0, "magnetic_order": "none"}, "notes_on_the_results": {"notes": ["Charges from 0 to −2 were calculated, in a supercell of 120 atoms whose images lie 9.6 Å apart. There, at one mean-value k-point, away from Γ, VASP relaxed eleven defect structures with PBEsol, and then, with r²SCAN, the best at each charge that the defect held. A relaxation stops, often at its first step in the second functional, once it is predicted to gain under 4 meV more in the first or 8 meV in the second, and that gain is counted. One that runs out of steps may have up to 50 meV left. The size correction (after Kumagai and Oba) uses a static permittivity of 13 to 27 by axis. Of three sites it is on the one that is lowest at a charge of −2, by 0.86 and 1.01 eV in PBEsol. Its other charges were started only there, and on another site its levels may differ. Of the four sites that O has, only three were calculated.", "VASP then ran HSE06 on three of the defect's structures and on the perfect cell, with the atoms held. Those are the states that were stable in r²SCAN or might become so, and the hybrid hasn't tested any other charge. The valence-band top is the perfect cell's highest level, moved by r²SCAN's step from its k-point to the true top, and the gap of 4.8 eV is HSE06's by our DFT code. These values leave out spin–orbit coupling, which narrows the ground state's gap by 0.05 eV.", "As the Fermi level rises through the gap, the defect's charge goes from 0 to −1, then −2. (0/−1) lies 1.00 eV above the valence-band top and 3.79 eV below the conduction-band bottom. (−1/−2) lies 2.21 eV above the valence-band top and 2.58 eV below the conduction-band bottom. No positive state was found to be stable in the gap.", "Counting from the valence-band top, the study from r²SCAN's energies, in the same gap, has (0/−1) at 1.01 eV; (−1/−2) at 2.35 eV.", "At a charge of −2, it has 3 B at 1.55 Å and 1 Sn at 2.36 Å, where O had 3 B at 1.53 to 1.56 Å, and one Sn atom has moved 0.7 Å towards the defect's site. At a charge of −1, with one unpaired electron and 62% of the atoms' spin on one C, it has 3 B at 1.56 Å, where O had 3 B at 1.53 to 1.56 Å. At a charge of 0, it has 3 B at 1.59 Å, where O had 3 B at 1.53 to 1.56 Å.", "No run was made at a positive charge, since the search stops where PBEsol shows no level of the defect's own for more holes, so such a state isn't ruled out.", "HSE06 often makes so wide a gap too narrow, by a few tenths of an eV or, in the widest, by over 2 eV, so levels may lie further from one edge or both than is given, and one just inside the true gap may be missed."], "on_the_method": {"known_error": "Only two deep acceptors' levels were checked, which were 0.06 and 0.13 eV deeper than measured."}}, "run_times": {"this_property": ["Our DFT code, r²SCAN single point (24 atoms, 60 k-points): 15 s on 4 vCPUs (AMD EPYC).", "Our DFT code, HSE06 single point with band energies (24 atoms, 36 k-points, bands at 1 k-point): 51 s on 16 vCPUs (AMD EPYC).", "Our DFT code, r²SCAN single point with band energies (24 atoms, 147 k-points, bands at 4 k-points): 25 s on 4 vCPUs (AMD EPYC).", "Our DFT code, r²SCAN DFPT Γ-point phonons, permittivity and Born charges with their ground state (24 atoms, 60 k-points, further k-points of its own for the field's response): 56 s on 16 vCPUs (AMD EPYC).", "pydefect, finite-size charge corrections, 12 runs: 2 to 4 s each on 4 vCPUs (AMD EPYC), summing to 30 s.", "Its runs, timed or not, include those on the perfect crystal, and the semilocal search for the defect's structures."]}}